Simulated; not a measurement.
{"formula": "Rb5Ti2F12", "space_group": "P1", "property": "effective masses", "method": {"name": "r²SCAN+U without spin–orbit coupling or phonons, as the bare bands' conductivity masses, averaged over each edge's carriers at 300 K", "program": "The DFT code and BoltzTraP2 26.3.1"}, "notes": ["A carrier's mass is the harmonic mean over directions.", "The distance to the next band is the least at one k-point, among the states within 0.1 eV of the edge.", "A density-of-states mass is that of one band with both spins which would hold as many carriers.", "The moments are held in their order, which a real crystal may have lost at 300 K. Another order, even of nearly the same energy, can halve or double a heavy mass.", "Values are capped at 50 mₑ. A heavier mass is only rough, and the interpolation's noise can make it far too light.", "These masses can depend strongly on the U, and with the same U two codes differed by a quarter in one of our tests. Real carriers in such a crystal may hop as small polarons, which are left out.", "Coordinates of k are in the reciprocal axes of the conventional cell.", "The remaining notes are on the crystal's structure and ground state.", "In our tests on five chlorides and bromides, the gap in r²SCAN with a U was up to 1.5 eV too narrow. We have tested no fluoride, whose gap may be several eV too narrow.", "r²SCAN+U can choose the wrong magnetic order, or give one to a crystal that really has none.", "A U can give moments to a compound with one d electron that really has none, as it does the metal SrVO₃, and VO₂, whose ions really pair."], "caution": "Some of these results are doubtful; see the notes after them.", "values": {"electron_mass_mₑ": "over 50", "electron_masses_by_direction_mₑ": {"at 3° from b": "over 50", "at 6° from the normal to the bc plane": "over 50", "normal to the ab plane": "over 50"}, "electron_density_of_states_mass_mₑ": 30, "effective_density_of_conduction_states_at_300_K_per_cm3": 4.1e+21, "conduction_bottom_at": "Γ", "distance_to_the_next_conduction_band_of_its_spin_eV": 0.04, "distance_to_the_conduction_bottom_of_the_other_spin_eV": 0.0, "hole_mass_mₑ": "over 50", "hole_masses_by_direction_mₑ": {"along a": 21, "at 4° from the normal to the ac plane": "over 50", "normal to the ab plane": "over 50"}, "hole_density_of_states_mass_mₑ": 14, "effective_density_of_valence_states_at_300_K_per_cm3": 1.3e+21, "valence_top_at": "zone-boundary point k = (0.5, 0.5, 0.5)", "distance_to_the_next_valence_band_of_its_spin_eV": "over 3", "distance_to_the_valence_top_of_the_other_spin_eV": "over 3"}, "structure": {"cell": {"a": 6.247, "b": 7.352, "c": 8.674, "alpha": 84.7, "beta": 84.65, "gamma": 67.57}, "sites": [["Rb", "1a", 0, 0, 0], ["Rb", "1a", 0.0425, 0.844, 0.4348], ["Rb", "1a", 0.2952, 0.4072, 0.1056], ["Rb", "1a", 0.525, 0.815, 0.7427], ["Rb", "1a", 0.7632, 0.3937, 0.3853], ["Ti", "1a", 0.2196, 0.3602, 0.6549], ["Ti", "1a", 0.5373, 0.9013, 0.2096], ["F", "1a", 0.1414, 0.1523, 0.6018], ["F", "1a", 0.1322, 0.3013, 0.8595], ["F", "1a", 0.2824, 0.4332, 0.4468], ["F", "1a", 0.2738, 0.5751, 0.7254], ["F", "1a", 0.2023, 1.0916, 0.2353], ["F", "1a", 0.5305, 0.1986, 0.6656], ["F", "1a", 0.4114, 0.7155, 0.1343], ["F", "1a", 0.5225, 0.805, 0.4231], ["F", "1a", 0.5581, 0.9965, -0.0047], ["F", "1a", 0.6736, 0.0984, 0.2567], ["F", "1a", 0.9119, 0.539, 0.6251], ["F", "1a", 0.8685, 0.7053, 0.1884]], "relaxed_in": "r²SCAN+U (U = 1.4 eV on Ti)", "starting_structure": "a calculated one from the Alexandria database"}, "ground_state": {"method": "r²SCAN+U", "program": "dft", "energy_above_hull_meV_per_atom": 35, "magnetic_order": "ferromagnetic", "kind_of_order_is_decided_in_this_method": false}, "notes_on_the_results": {"notes": ["Electrons, whose edge lies at Γ: 380 mₑ at 3° from b, 530 at 6° from the normal to the bc plane and 3700 normal to the ab plane, with a harmonic mean of 620. Their density-of-states mass, that of one band with both spins which would hold as many carriers as all their valleys do, is 29.8 mₑ. At the edge's own wavevector, the next band of its spin lies 0.07 eV higher. Among the states within 0.1 eV of the edge, that vertical distance falls to about 0.04 eV. The other spin's edge lies at about the same level.", "Holes, whose edge lies at the zone-boundary point k = (0.5, 0.5, 0.5): 21.4 mₑ along a, 300 at 4° from the normal to the ac plane and 72000 normal to the ab plane, with a harmonic mean of 60. Their density-of-states mass, that of one band with both spins which would hold as many carriers as all their valleys do, is 13.8 mₑ. At the edge's own wavevector, the next band of its spin lies 4.63 eV lower. Among the states within 0.1 eV of the edge, that vertical distance falls to about 4.47 eV. The other spin's edge lies about 4.47 eV lower.", "The gap of these bands, 0.39 eV, is well under HSE06's, 1.47, but HSE06 can overstate the gaps of such compounds, so either may be the nearer.", "The real crystal may be a metal, without these band edges.", "The remaining notes are on the crystal's structure and ground state.", "The crystal's relaxation moved far from the starting structure.", "The magnetic order is undecided, since the lowest states are too close to rank with confidence."], "on_the_method": {"known_error": "We have no test on magnets or on bands as narrow as its electrons' and holes', whose masses depend strongly on the functional and the U, and whose real carriers often hop as small polarons."}}, "run_times": {"this_property": ["r²SCAN+U single point with band energies, 4 runs (19 atoms, 120 k-points, spin-polarised): from 64 s (bands at 40 k-points) to 4.7 min (bands at 320 k-points) on 16 vCPUs (Intel Xeon), summing to 12 min.", "BoltzTraP2, band interpolation and Boltzmann transport (19 atoms, 7 bands, 86 irreducible k-points): 4 s on 4 vCPUs (Intel Xeon).", "Together these used 3.3 vCPU-hours."]}}